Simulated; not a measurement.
{"formula": "La2HfO5", "space_group": "Pnma", "property": "relaxed structure and formation energy", "method": {"name": "r²SCAN", "program": "dft", "known_error": "On oxides and halides in our tests, it missed measured formation enthalpies by 0.07 eV per atom and volumes by 1% on average. Its competing phases and elements may have used one too. Put on one zero, their energies agreed within 0.13 meV per atom in nine of ten, but about one magnetic run in fifty ended in another state."}, "notes": ["The values with spin–orbit coupling rest on a further run, with no atom moved. All the others leave it out.", "The hull is built from a list of measured and predicted phases of these elements, in the same method. Most of those were relaxed by a learned potential and then loosely by DFT, which in a few left the potential's cell as it was.", "In our tests the cohesive energies of 22 transition metals missed by 0.4 eV per atom on average, and a compound carries its elements' errors in proportion.", "A label such as La1 counts that element's sites, in the structure's order.", "The formation energy is relative to double hcp La, hcp Hf and O₂ molecules.", "The relaxed crystal is itself among the listed phases, one from the Materials Project.", "The gap in r²SCAN is typically 20 to 30% too narrow, by our tests."], "values": {"formation_energy_eV_per_atom": -3.767, "energy_above_hull_meV_per_atom": 30, "cohesive_energy_eV_per_atom": 7.32, "band_gap_eV": 4.59, "gap_is_direct": false, "least_direct_gap_eV": 4.64, "density_g_per_cm3": 6.79, "volume_Å3_per_atom": 16.39, "magnetic_order": "none", "formation_energy_with_spin_orbit_eV_per_atom": -3.767, "band_gap_with_spin_orbit_eV": 4.59, "least_direct_gap_with_spin_orbit_eV": 4.64, "dimensions_of_bonding": 3, "is_polar": false, "nearest_neighbours_Å": {"Hf–O": 1.93, "La–O": 2.43}, "neighbours": {"La1 and La2": "7 O at 2.43 to 2.61 Å", "Hf": "5 O at 1.93 to 2.07 Å [HfO₅ square pyramid]", "O1": "1 Hf at 1.93 Å and 2 La at 2.51 Å", "O2 and O4": "1 Hf at 2.01 to 2.03 Å and 3 La at 2.43 to 2.51 Å", "O3": "2 Hf at 2.07 Å (144° apart) and 2 La at 2.57 and 2.61 Å", "O5": "4 La (1 at 2.45, 1 at 2.48 and 2 at 2.49 Å)"}, "shortest_distances_of_other_pairs_Å": {"La–Hf": 3.6, "La–La": 3.86, "Hf–Hf": 3.94}, "lowest_mixture_of_other_formulas": [{"formula": "La2Hf2O7", "space_group": "Fd-3m", "share_of_atoms": 0.688, "formation_energy_eV_per_atom": -3.848, "structure_is_from": "the Materials Project"}, {"formula": "La2O3", "space_group": "P-3m1", "share_of_atoms": 0.312, "formation_energy_eV_per_atom": -3.683, "structure_is_from": "the Materials Project"}], "energy_above_that_mixture_meV_per_atom": 30}, "structure": {"cell": {"a": 11.179, "b": 3.945, "c": 11.897}, "sites": [["La", "4c", 0.1101, 0.25, 0.2212], ["La", "4c", 0.1324, 0.25, 0.5629], ["Hf", "4c", 0.179, 0.25, 0.8821], ["O", "4c", 0.0118, 0.25, 0.8403], ["O", "4c", 0.2304, 0.25, 0.046], ["O", "4c", 0.2642, 0.25, 0.3857], ["O", "4c", 0.2632, 0.25, 0.7327], ["O", "4c", 0.4966, 0.25, 0.1023]], "relaxed_in": "r²SCAN", "before_relaxation": {"source": "a calculated one from the Materials Project", "space_group": "Pnma", "cell": {"a": 11.33, "b": 3.971, "c": 11.856}, "sites": [["La", "4c", 0.1018, 0.25, 0.2177], ["La", "4c", 0.1317, 0.25, 0.5635], ["Hf", "4c", 0.1906, 0.25, 0.876], ["O", "4c", 0.0262, 0.25, 0.8292], ["O", "4c", 0.2311, 0.25, 0.0431], ["O", "4c", 0.2543, 0.25, 0.3799], ["O", "4c", 0.277, 0.25, 0.7268], ["O", "4c", 0.494, 0.25, 0.1014]]}}, "notes_on_the_results": {"notes": ["DFT reaches this structure both by itself and after a learned potential has taken the relaxation's first steps. No distortion of lower symmetry was looked for, except any that an order of spins or orbitals brings, so the crystal may be unstable against one.", "Through its 7 O, La1 shares edges with 5 La and 2 Hf, and corners with 2 La and 3 Hf. Through its 7 O, La2 shares edges with 7 La and 2 Hf, and corners with 2 La and 1 Hf. Through its 5 O, Hf shares edges with 4 La, and corners with 4 La and 2 Hf (Hf–O–Hf 144°).", "Another structure of this formula, one from the Materials Project in space group Pnma too, lies 2 meV per atom below the crystal, which counts as a tie, and its volume is about 5% smaller.", "No moments survive from a start with parallel spins.", "The band gap is indirect, from a point near k = (0.29, 0.31, 0) to Γ. The least direct gap lies at Γ. Here k is in the reciprocal axes of the conventional cell."]}, "run_times": {"relaxation_and_ground_state": ["The learned potential PET-MAD, first guess at the structure, which DFT may not use (32 atoms): 15 s on 4 vCPUs (AMD EPYC).", "r²SCAN single point, 3 runs (32 atoms): from 19 s (12 k-points) to 35 s (20 k-points, spin-polarised) on 4 vCPUs (AMD EPYC), summing to 88 s.", "r²SCAN single point (32 atoms, 84 k-points): 19 s on 16 vCPUs (AMD EPYC).", "r²SCAN relaxation, 2 runs (32 atoms): 14 s (12 k-points, 5 steps) and 17 s (20 k-points, 6 steps) on 16 vCPUs (AMD EPYC).", "r²SCAN single point with band energies, 2 runs (32 atoms, 20 k-points): 11 s (bands at 14 k-points) and 25 s (bands at 59 k-points) on 16 vCPUs (AMD EPYC).", "r²SCAN+SOC single point with band energies (32 atoms, 12 k-points, bands at 14 k-points): 37 s on 16 vCPUs (AMD EPYC).", "Together these used 40 vCPU-minutes."]}}